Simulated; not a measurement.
{"formula": "WO3", "space_group": "P-42_1m", "property": "point defect", "of": {"defect": "Ta on W's site"}, "method": {"name": "HSE06 supercell at one k-point, with the atoms held where r²SCAN left them after a search in PBEsol, and corrected for its size", "program": "VASP 6.6.1, with our DFT code for the band gap and the permittivities, and pydefect 0.10.1 for the correction", "known_error": "Only two deep acceptors' levels were checked, which were 0.06 and 0.13 eV deeper than measured."}, "notes": ["Charges from +3 to −1 were calculated, in a supercell of 64 atoms whose images lie 10.7 Å apart. There, at one mean-value k-point, away from Γ, VASP relaxed 14 defect structures with PBEsol, and then, with r²SCAN, the best at each charge that the defect held. A relaxation stops, often at its first step in the second functional, once it is predicted to gain under 4 meV more in the first or 8 meV in the second, and that gain is counted. One that runs out of steps may have up to 50 meV left. The size correction (after Kumagai and Oba) uses a static permittivity of 11 to 32 by axis.", "Where Ta has a partly filled d or f shell, its levels are less sure, since its structures and spins are r²SCAN's, and a hybrid too can misplace such a shell.", "Only the nearest neighbours are listed, so longer bonds may be left out.", "In such a compound of W, HSE06's gap may be too wide as well as too narrow, and the levels' depths err with it.", "The remaining notes are on the crystal's structure and ground state.", "The gap in r²SCAN is typically 20 to 30% too narrow, by our tests."], "caution": "Some of these results are doubtful; see the notes after them.", "values": {"host_band_gap_eV": 2.48, "stable_charges": null, "transition_levels": [{"charges": "+2/-1", "above_valence_band_eV": null, "below_conduction_band_eV": null}]}, "structure": {"cell": {"a": 7.563, "c": 3.901}, "sites": [["W", "4e", 0.2309, 0.7309, 0.0599], ["O", "4e", 0.2437, 0.7437, 0.5093], ["O", "8f", 0.0057, 0.2509, 0.005]], "relaxed_in": "r²SCAN", "starting_structure": "a calculated one from the Materials Project"}, "ground_state": {"method": "r²SCAN", "program": "our DFT code", "energy_above_hull_meV_per_atom": 0, "magnetic_order": "none"}, "notes_on_the_results": {"notes": ["The perfect crystal gains by a distortion that a defect or a carrier set off in another calculation, so it is probably unstable at 0 K, and these numbers are for the undistorted form.", "VASP then ran HSE06 on five of the defect's structures and on the perfect cell, with the atoms held. Those are the states that were stable in r²SCAN or might become so, and the hybrid hasn't tested any other charge. The valence-band top is the perfect cell's highest level, moved by r²SCAN's step from its k-point to the true top, and the gap of 2.5 eV is HSE06's by our DFT code. These values leave out spin–orbit coupling, which narrows the ground state's gap by 0.07 eV.", "The study in r²SCAN has these doubts. The closed shell at a charge of +1 came out unstable beside a stable open one, from whose structure it wasn't started. So a lower form or spin of it may have been missed, and its energy and levels aren't settled. The hybrid ran only on its structures, so a level beside a charge of +1 isn't settled here either.", "As the Fermi level rises through the gap, the defect's charge seems to go from +2 to −1. (+2/−1) isn't settled, and came out 0.74 eV above the valence-band top and 1.74 eV below the conduction-band bottom. It takes more than one electron at once (negative U), and there the charge +1 lies 0.33 eV higher and 0 lies 0.39 eV higher.", "Counting from the valence-band top, the study from r²SCAN's energies, in the same gap, has (+2/−1) at 0.70 eV. Not all of that study's levels are settled.", "At a charge of −1, it has 6 O at 1.83 to 2.18 Å, where W had 6 O at 1.76 to 2.15 Å. At a charge of +2, with one unpaired electron and 89% of the atoms' spin on two O, it has 6 O at 1.85 to 2.16 Å, where W had 5 O at 1.76 to 2.01 Å, and lies 0.6 Å off the site, and one O atom has moved 1.5 Å off its site.", "At a charge of 0, HSE06 leaves a force of 1.2 eV/Å, net of any in the perfect cell, on an atom of a localised state that misses being stable by 0.39 eV, so that state might gain up to some tenths of an eV by relaxing.", "Another form of this crystal is 4 meV per atom lower, so this one may be unstable to a distortion that this supercell can't hold."]}, "run_times": {"this_property": ["Our DFT code, r²SCAN single point (16 atoms, 54 k-points): 10 s on 4 vCPUs (AMD EPYC).", "Our DFT code, HSE06 single point with band energies (16 atoms, 54 k-points, bands at 1 k-point): 31 s on 16 vCPUs (AMD EPYC).", "Our DFT code, r²SCAN single point with band energies (16 atoms, 108 k-points, bands at 4 k-points): 14 s on 4 vCPUs (AMD EPYC).", "Our DFT code, r²SCAN DFPT Γ-point phonons, permittivity and Born charges with their ground state (16 atoms, 72 k-points, further k-points of its own for the field's response): 56 s on 16 vCPUs (AMD EPYC).", "pydefect, finite-size charge corrections, 29 runs: 2 to 4 s each on 4 vCPUs (AMD EPYC), summing to 71 s.", "Its runs, timed or not, include those on the perfect crystal, and the semilocal search for the defect's structures."]}}